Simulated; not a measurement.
{"formula": "Tl3Cd2SnF9", "space_group": "P-3m1", "property": "spin–orbit splittings at the band edges", "method": {"name": "r²SCAN with spin–orbit coupling", "program": "dft", "known_error": "In our tests on 11 semiconductors with no atom heavier than tellurium, r²SCAN's split-off energies were typically 5% under the measured ones (in Carrier and Wei, arXiv:cond-mat/0403409), while its gaps are usually too narrow, and its spin splittings have had only one test against measurement (Sakano et al., arXiv:1205.3005)."}, "notes": ["The bands, and so the gap, were made self-consistent with spin–orbit coupling, with no atom moved.", "The crystal has an inversion, which with time reversal keeps every level twofold, so no band's spins are split.", "The remaining notes are on the crystal's structure and ground state.", "Without spin–orbit coupling, the gap in r²SCAN of a halide of Tl or Pb is typically about 10% too narrow.", "With spin–orbit coupling a gap in r²SCAN is usually too narrow, so it needn't be nearer the real one than the gap without."], "values": {"r²SCAN_gap_without_the_coupling_eV": 2.41, "r²SCAN_gap_with_the_coupling_eV": 2.21, "valence_top_at": "H", "conduction_bottom_at": "H", "valence_spin_splitting_meV": 0, "valence_spin_splitting_coefficient_α_eV_Å": 0, "conduction_spin_splitting_meV": 0, "conduction_spin_splitting_coefficient_α_eV_Å": 0}, "structure": {"cell": {"a": 6.276, "c": 8.029}, "sites": [["Tl", "1a", 0, 0, 0], ["Tl", "2d", "1/3", "2/3", 0.2825], ["Cd", "2d", "1/3", "2/3", 0.8343], ["Sn", "1b", 0, 0, 0.5], ["F", "3e", 0.5, 0, 0], ["F", "6i", 0.1627, 0.8373, 0.6904]], "relaxed_in": "r²SCAN", "starting_structure": "a calculated one from the Alexandria database"}, "ground_state": {"method": "r²SCAN", "program": "dft", "energy_above_hull_meV_per_atom": 62, "magnetic_order": "none"}, "notes_on_the_results": {"notes": ["Without the coupling, neither edge is a threefold level that lies clear of the other bands, so no split-off energy is given."]}, "run_times": {"this_property": ["r²SCAN+SOC single point with band energies (15 atoms, 36 k-points, with a search for the band edges over many further k-points): 12 s on 16 vCPUs (Intel Xeon)."]}}